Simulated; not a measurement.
{"formula": "Mo0.25Sn0.75Ni3", "space_group": "Pmmn", "property": "random alloy", "of": {"alloy": "Mo1-xSnxNi3", "x": 0.75}, "method": {"name": "r²SCAN on a special quasirandom cell of 64 atoms, at 0 K and without the entropy of mixing", "program": "The DFT code, and icet 4.0 for the arrangement", "known_error": "We have no test on such alloys, and in our tests on eight alloys of two metals, the mixing energy missed the measured or fitted one by 17 meV per atom on average, and by 48 in Cu–Au."}, "notes": ["Neither end member was found to have moments, and the cell was calculated without spin.", "The cell holds only 4 Mo atoms, so it is a rough stand-in for a random alloy.", "The distances are means over each shared site's 12 nearest atoms.", "r²SCAN puts grey tin, the reference for Sn, about 0.1 eV per atom too far below white tin, the metal (against the real difference in Mehl et al., arXiv:2010.07168). So a metal's formation energy can be about 0.1 eV too high for each Sn atom, as our fit to measured intermetallics also finds, with a wide scatter. That changes its energy above the hull only where elemental Sn is a competing phase."], "values": {"mixing_energy_meV_per_atom": 14.2, "interaction_parameter_eV_per_shared_site": 0.304, "formation_energy_eV_per_atom": -0.089, "density_g_per_cm3": 9.77, "volume_Å3_per_atom": 12.28, "volume_above_vegards_law_percent": 0.0, "mean_nearest_neighbour_distances_Å": {"Mo–Ni": 2.55, "Sn–Ni": 2.62}}, "structure": {"origin_choice": 2, "cell": {"a": 4.209, "b": 5.204, "c": 4.486}, "sites": [[{"Mo": 0.25, "Sn": 0.75}, "2a", 0.25, 0.25, 0.1679], ["Ni", "2b", 0.25, 0.75, 0.185], ["Ni", "4e", 0.25, 0.0005, 0.6661]], "relaxed_in": "r²SCAN", "starting_structure": "one between the relaxed MoNi3 and Ni3Sn, both begun in the structure of MoNi3, which is a measured one from the Crystallography Open Database"}, "ground_state": {"method": "r²SCAN", "program": "dft", "energy_above_hull_meV_per_atom": 25}, "notes_on_the_results": {"notes": ["Among measured and predicted phases the hull is of Ni3Sn2 (Pnma), Ni and MoNi3 (Pmmn), and lies 11 meV per atom below the end members in this structure, from which the mixing energy is taken.", "The mixing energy takes the end members on the cell's own k-points, and would be 14.4 meV per atom with them on their usual meshes. In our tests on small cells of metals, the k-points left errors of up to 4 meV per atom in the mixing energy.", "The structure is the supercell's average, in MoNi3's symmetry, and the atoms lie up to 0.08 Å from its sites. A learned potential took the relaxation's first steps, and DFT finished it.", "The formation energy is relative to grey Sn, bcc Mo and ferromagnetic fcc Ni."]}, "run_times": {"this_property": ["r²SCAN single point, 9 runs (8 atoms): from 6 s (336 k-points, light settings) to 19 s (336 k-points, spin-polarised, light settings) on 4 vCPUs (AMD EPYC), summing to 2.1 min.", "r²SCAN single point, 2 runs (16 atoms, 168 k-points, spin-polarised, light settings): 11 s each on 16 vCPUs (AMD EPYC).", "r²SCAN relaxation (8 atoms, 420 k-points, 5 steps): 8 s on 16 vCPUs (AMD EPYC).", "r²SCAN single point with band energies (8 atoms, 490 k-points, bands at 390 k-points): 9 s on 16 vCPUs (AMD EPYC).", "The learned potential PET-OMat, first guess at the structure, which DFT may not use (8 atoms): 10 s on 4 vCPUs (AMD EPYC).", "r²SCAN single point, 14 runs (8 atoms): from 8 s (336 k-points, light settings) to 35 s (336 k-points, spin-polarised, light settings) on 4 vCPUs (AMD EPYC), summing to 4.5 min.", "r²SCAN single point, 2 runs: 10 s (16 atoms, 168 k-points, spin-polarised, light settings) and 4.4 min (64 atoms, 5×5×5 k-mesh) on 16 vCPUs (AMD EPYC).", "r²SCAN relaxation, 2 runs: 4 s (8 atoms, 360 k-points, 5 steps) and 4.7 min (64 atoms, 4×4×4 k-mesh, 4 steps) on 16 vCPUs (AMD EPYC).", "r²SCAN relaxation, 2 runs (8 atoms): 5 s (150 k-points, 3 steps) and 15 s (200 k-points, 6 steps) on 4 vCPUs (AMD EPYC).", "r²SCAN single point with band energies (8 atoms, 480 k-points, bands at 360 k-points): 8 s on 16 vCPUs (AMD EPYC).", "The learned potential PET-MAD, relaxations of the shaken end members, with the choice of their supercell (64 atoms): 34 s on 4 vCPUs (AMD EPYC).", "icet and the learned potential PET-MAD, search for a special quasirandom structure, and its relaxation to start DFT from (64 atoms): 38 s on 4 vCPUs (AMD EPYC).", "Together these used 3.3 vCPU-hours.", "Its runs, timed or not, include those on its pure end members."]}}